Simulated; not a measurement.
{"formula": "Co3O4", "space_group": "Fd-3m", "property": "the optical frequencies, with the atoms that move in each", "method": {"name": "lattice dynamics at Γ, starting from the crystal as relaxed in RPBE", "program": "our DFT code", "run_in": "RPBE", "as_run": ["Our DFT code calculated the vibrations at Γ by perturbation theory in RPBE, for the relaxed crystal, in its magnetic order."], "in_general": "The harmonic frequencies at the zone centre of the primitive cell are calculated in the ground state's own method and magnetic order, for a metal or an insulator. They leave out the longitudinal shift, anharmonicity and the rest of the zone, so they can't show that a crystal is stable. Against 15 or more crystals' measurements, r²SCAN's and HSE06's highest frequency was typically 2 or 3% off, more if soft. Our DFT code gives the force constants, or VASP the forces on displaced atoms, from which our own scripts take them. The scripts impose the crystal's symmetry and the acoustic sum rule, and find the modes."}, "notes": ["Our DFT code calculated the vibrations at Γ by perturbation theory in RPBE, for the relaxed crystal, in its magnetic order."], "values": {"lowest_optical_vibration_at_Γ_in_cm⁻¹": 177, "highest_vibration_at_Γ_without_the_longitudinal_shift_in_cm⁻¹": 604}, "structure": {"origin_choice": 2, "cell": {"a": 8.184}, "sites": [["Co", "8a", 0.125, 0.125, 0.125], ["Co", "16d", 0.5, 0.5, 0.5], ["O", "32e", 0.2631, 0.2631, 0.2631]], "relaxed_in": "RPBE", "starting_structure": "a measured one from the Crystallography Open Database"}, "notes_on_the_results": {"notes": ["Optical vibrations at Γ in cm⁻¹, each with the element that has the largest share of its kinetic energy: 177 (×3, 93% Co), 206 (×3, 90% Co), 224 (×3, 82% Co), 325 (×2, 99% Co), 354 (×3, 93% Co), 405 (×3, 100% O), 429 (100% Co), 433 (×2, 100% O), 465 (×3, 82% O), 466 (×3, 94% O), 492 (×2, 99% O), 503 (×3, 68% O), 544 (×3, 98% O), 566 (×3, 89% O), 598 (100% O), 604 (100% O). In a polar crystal these are the transverse frequencies.", "Each element's frequency in cm⁻¹, if one of its atoms moved in every primitive cell, all in step, with the other atoms held, as a root mean square over sites and directions: Co 298 and O 480. The root mean square of all the frequencies at Γ, with the three acoustic ones as zero, is 412 cm⁻¹."]}, "run_times": {"this_calculation": ["Our DFT code, RPBE DFPT Γ-point phonons with their ground state (14 atoms, 7×7×7 k-mesh, spin-polarised): 4.9 min on 16 vCPUs (AMD EPYC)."]}}